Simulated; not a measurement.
{"formula": "ScHf3Rh4", "space_group": "Pmmm", "property": "plasma frequency and Fermi velocity", "method": {"name": "r²SCAN", "program": "The DFT code and BoltzTraP2 26.3.1", "known_error": "In our tests on 28 metals, its plasma frequencies missed the measured ones by 13% in the median and were mostly too high, most of all in the magnets Fe and FeSn, at 1.7 and 2.6 times the measured."}, "notes": ["BoltzTraP2 interpolated the bands from 632 irreducible k-points. The sums over the Fermi surface are at 300 K, without spin–orbit coupling. The plasma frequency is Drude's, unscreened. All electrons are taken to have one mean free path λ, which isn't calculated. Correlations that make electrons heavier are left out."], "structure": {"cell": {"a": 3.138, "b": 4.669, "c": 9.351}, "sites": [["Sc", "1a", 0, 0, 0], ["Hf", "1c", 0, 0, 0.5], ["Hf", "2r", 0, 0.5, 0.2462], ["Rh", "1f", 0.5, 0.5, 0], ["Rh", "1h", 0.5, 0.5, 0.5], ["Rh", "2s", 0.5, 0, 0.2575]], "relaxed_in": "r²SCAN", "starting_structure": "a calculated one from the Alexandria database"}, "values": {"plasma_frequency_eV": 5.57, "rms_fermi_velocity_1e5_m_per_s": 5.4, "resistivity_times_mean_free_path_1e-16_ohm_m2": 9.15, "lowest_plasma_frequency_eV": 4.31, "highest_plasma_frequency_eV": 6.39, "resistivity_times_mean_free_path_along_best_axis_1e-16_ohm_m2": 7.35, "resistivity_times_mean_free_path_along_worst_axis_1e-16_ohm_m2": 13.2}, "ground_state": {"method": "r²SCAN", "program": "dft", "energy_above_hull_meV_per_atom": 43, "magnetic_order": "none"}, "notes_on_the_results": {"notes": ["The plasma frequency is 6.39 eV along b, 5.80 along c and 4.31 along a, with a root mean square of 5.57. On their own k-mesh, these sums have 0.70 states per eV and atom at the Fermi level.", "The resistivity times λ is 7.35 × 10⁻¹⁶ Ω m² along b, 8.59 along c and 13.2 along a, with a harmonic mean of 9.15."]}, "run_times": {"this_property": ["r²SCAN single point with band energies (8 atoms, 324 k-points, bands at 107 k-points): 27 s on 4 vCPUs (AMD EPYC).", "r²SCAN single point with band energies, 4 runs (8 atoms, 324 k-points): from 13 s (bands at 249 k-points) to 17 s (bands at 320 k-points) on 16 vCPUs (AMD EPYC), summing to 59 s.", "BoltzTraP2, band interpolation and Boltzmann transport, 3 runs (8 atoms): from 6 s (10 bands, 249 irreducible k-points) to 8 s (10 bands, 632 irreducible k-points) on 4 vCPUs (AMD EPYC), summing to 21 s.", "Together these used 19 vCPU-minutes."]}}